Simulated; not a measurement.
{"formula": "Nb2Mn4Al3C3", "space_group": "C2/c", "property": "orbital make-up of the electronic states", "method": {"name": "r²SCAN, with Löwdin's projections of the states", "program": "our DFT code", "known_error": "In our tests on 61 crystals, our DFT code and VASP agreed within 0.05 eV on a centre and 1 point on a share nine times in ten, but another choice of orbitals often changes a share by 10 to 60% of itself, and typically moves a centre by 0.1 eV, or by 0.3 for an early metal's d and 0.7 for a metal's p."}, "notes": ["Our DFT code projects the states on free atoms' orbitals, made orthogonal by Löwdin's method, and our own script averages over energy, so counts and shares are approximate.", "A shell's centre is the mean energy of the middle 80% of its filled states, over all its element's atoms, and its marks are the means around their 10% and 90% points. Its count includes its share of the bonds, so a formally empty shell has one too.", "Energies are from the Fermi level, and states are counted down to −12 eV, or −17 for Nb 4d, Al 3p and C 2p. A shell may have gaps between its marks, so its centre is a mean and needn't be a level. Weight in a distant band can pull a mark far out, and the centre too.", "Densities of states are of both spins, and are converged to about 5%, except beside narrow peaks and in dips. Those at the Fermi level are averaged over about 0.1 eV, so beside a steep edge they take in its tail.", "The rest of the states lies in shells that aren't named, such as most elements' outer s, or in no orbital, as between the atoms. Most metals' empty p shells aren't projected on, so their neighbours' counts and shares take in part of that weight.", "The remaining notes are on the crystal's structure and ground state.", "A non-collinear magnetic order, of which none was calculated, may be lower.", "r²SCAN can give a metal moments that are too large, or that the real one lacks, and can choose the wrong order."], "values": {"filled_shells": {"Nb 4d": {"electrons_per_atom": 4.2, "centre_eV": -3.17, "lower_mark_eV": -8.0, "upper_mark_eV": -0.7}, "Mn 3d": {"electrons_per_atom": 5.7, "centre_eV": -2.75, "lower_mark_eV": -5.4, "upper_mark_eV": -0.7}, "Al 3p": {"electrons_per_atom": 2.4, "centre_eV": -3.92, "lower_mark_eV": -7.8, "upper_mark_eV": -1.4}, "C 2p": {"electrons_per_atom": 3.3, "centre_eV": -4.87, "lower_mark_eV": -6.6, "upper_mark_eV": -2.2}}, "states_at_the_fermi_level_per_eV_per_atom": 0.42, "mean_states_per_eV_per_atom_in_ranges_from_the_fermi_level": {"−1.5 to 0 eV": 0.59, "−0.3 to 0 eV": 0.4, "0 to 0.3 eV": 0.43, "0 to 1.5 eV": 0.48}, "shares_at_the_fermi_level_percent": {"Mn 3d": 55, "Nb 4d": 23, "Al 3p": 7, "C 2p": 6, "the rest": 9}, "states_at_the_fermi_level_per_eV_per_atom_of_its_element": {"Nb 4d": 0.59, "Mn 3d": 0.69, "Al 3p": 0.11, "C 2p": 0.11}}, "structure": {"cell": {"a": 8.935, "b": 5.15, "c": 12.868, "beta": 103.29}, "sites": [["Nb", "8f", 0.0462, 0.0875, 0.8905], ["Mn", "8f", 0.11, 0.4105, 0.0787], ["Mn", "8f", 0.2243, 0.4127, 0.4207], ["Al", "4e", 0, 0.4332, 0.25], ["Al", "8f", 0.2402, 0.1529, 0.2496], ["C", "4c", 0.25, 0.25, 0], ["C", "8f", 0.0829, 0.2493, 0.5002]], "relaxed_in": "r²SCAN", "starting_structure": "a calculated one from the Open Quantum Materials Database"}, "ground_state": {"method": "r²SCAN", "program": "our DFT code", "energy_above_hull_meV_per_atom": 52, "magnetic_order": "antiferromagnetic"}, "notes_on_the_results": {"notes": ["Within 1.5 eV of the Fermi level the density of states, per eV and atom and averaged over about 0.1 eV, is highest (0.92) at −1.20 eV. Within 1.5 eV of the Fermi level it is lowest (0.32) at −0.45 eV."]}, "run_times": {"this_property": ["Our DFT code, r²SCAN single point with density of states (48 atoms, 84 k-points, 624-point k-mesh for the density of states, spin-polarised): 8.2 min on 16 vCPUs (AMD EPYC)."]}}